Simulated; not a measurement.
{"fragment": "MoNF2", "formula": "MoNF2", "face": "β-Mo₂N(001)", "about": "Part of a network of reactions for the thermal atomic layer deposition of Mo2N on itself. The slab was cut from the crystal at rev-vdW-DF2's lattice (a = 4.244, c = 7.987 Å), and is 10.3 Å thick, with its lowest 67% of atoms held and Mo and N outermost. In rev-vdW-DF2 it had the lowest surface energy of 12 endings with the film's own formula, of 8 low-index faces that aren't polar, each in its smallest cell. In rev-vdW-DF2's tests of this slab with Cl, CO and an adatom, a finer k-mesh than the energies' moved an energy of adsorption by up to 0.03 eV (1.3%), a wider cell (where the site was the same) by 0.01 eV (0.4%), and more held layers by 0.01 eV (0.6%), where the percentages are of those energies' mean size. In rev-vdW-DF2 3.5% of the bulk crystal's phonon modes are imaginary, down to 125i cm⁻¹, so it may distort, though this slab didn't. By that functional's static energies this ending would take up more N wherever the film is stable, so a lone fragment here binds to a face that would probably be partly covered. Vibrations are taken on a rigid slab, so by the reduced mass the stretch of a bond to one of its N, other than H's, can be a quarter or more too low. The film is taken to be this form of the crystal, though it may grow in another, or be amorphous.", "method": "Plane-wave PAW DFT. rev-vdW-DF2 made the structures and vibrations, from starts that learned potentials proposed, and r²SCAN+rVV10, optB88-vdW and RPBE are single points on those structures. optB88-vdW is close kin to rev-vdW-DF2, so their agreement shows little, and RPBE has no dispersion, so it binds large fragments too weakly. A star marks what is adsorbed. Each fragment is alone in its cell on a clean face, where a film that grows is crowded and rough. Energies are electronic, with no zero-point energy unless they say so. The slab is Mo72N36, with its lowest 72 atoms held, in a cell of 1.08 nm² by 27.5 Å, with a dipole correction. Its k-mesh is 2×2 shifted for structures and 3×3 shifted for energies, which are extrapolated from a Gaussian smearing of 0.2 eV. Each energy had a search for lower electronic states. rev-vdW-DF2's also tested for a magnet, and the other methods have spin only where it found one. Free molecules and solids were relaxed in rev-vdW-DF2 too, in cells and meshes of their own, and each method has one cutoff for them and the slab. Atoms count as bonded within 1.22 times the sum of their covalent radii plus 0.1 Å, and hollows of different stacking aren't told apart. Wavenumbers are with the slab held still, so by the reduced mass the stretch of a bond to one of its atoms is too low, by up to about half where that atom is much the lighter.", "search": "The learned potential PET-MAD relaxed 112 starts, which were made by docking it at random sites. It then tried 64 changes to the lowest. Another learned potential relaxed 144 more starts. DFT relaxed 5 of the proposed structures.", "known_errors": ["Against 9 binding energies of H, O and small molecules on Ru, Rh and Ir, derived from measurements, the mean absolute error was 0.33 eV (29% of the mean size) in rev-vdW-DF2, 0.49 (43%) in r²SCAN+rVV10, 0.33 (29%) in optB88-vdW and 0.29 (25%) in RPBE. In rev-vdW-DF2, all of them were too strong. RPBE's error is mostly that of NH₃ and two alkanes, which it binds too weakly or not at all. In rev-vdW-DF2, 7 differences between them of over 0.2 eV (0.61 on average) were 25% off, and 100% had the right sign. So rev-vdW-DF2 missed our pass mark (0.2 eV and 25%, with differences under 50% off and 85% right in sign). Trends between faces are barely tested. No measured case had a halogen, a precursor or a large ligand, or was on Mo or a compound.", "In all 26 whole reactions that were checked against tabulated enthalpies (of metal halides, carbonyls and RuO₄), all four methods put the way from the gaseous precursor to the film too far uphill, by a mean 1.6 to 1.9 eV a molecule (47% to 57% of the mean size). Their spread doesn't show this error, and how it's shared among the steps is unknown.", "A random 75 early fragments were searched again, about three times as hard and from another seed. In rev-vdW-DF2 that found a state over 0.1 eV lower (3% of a mean formation energy) in 6 of them, by at most 0.8 eV. The larger ones among them had had about 50 to 65 starts on PET-MAD, where later ones have 112."], "first_starts_that_became_something_else_on_PET-MAD": {"MoNF* + F*": 1}, "formation_energy_eV": {"reaction": "Mo(solid) + 2 HF(g) + NH3(g) → MoNF2* + 2.5 H2(g)", "rev-vdW-DF2": -2.27, "r²SCAN+rVV10": -2.5, "optB88-vdW": -2.58, "RPBE": -1.34, "range": "1.24 eV, 57% of their mean size (0.31 eV without RPBE)", "signs": "agree"}, "in_rev-vdW-DF2": {"bonded": "Mo to 4 Mo; F to 1 Mo (×2); N to 1 Mo", "bonds_to_the_slab_Å": {"Mo1–Mo(s)": [2.73, 2.8, 2.81, 3.08], "F2–Mo(s)": [2.14], "F3–Mo(s)": [2.14], "N4–Mo(s)": [2.03]}, "own_bonds_Å": {"Mo1–F2": 2.03, "Mo1–F3": 2.03, "Mo1–N4": 1.73}, "bader_charge_e": -1.04, "bader_charges_e": {"Mo1": 1.27, "F2": -0.69, "F3": -0.69, "N4": -0.92}, "work_function_eV": {"clean": 4.15, "with_it": 4.33}, "d_band_centre_of_the_bonded_atoms_when_clean_eV": -0.3, "largest_move_of_a_slab_atom_Å": 0.13, "wavenumbers_cm-1": "108 114 161 189 198 297 314 330 460 470 490 862", "poses_and_their_eV_above_it_on_the_structures_mesh": [["Mo to 4 Mo; F to 1 Mo (×2); N to 1 Mo", 0.0], ["Mo to 4 Mo; F to 1 Mo; N to 2 Mo", 0.15], ["Mo to 4 Mo; F to 1 Mo; N to 2 Mo", 0.35]], "structure_Å": "Mo1 0.00 0.00 1.72; F2 1.64 -1.18 1.93; F3 -1.17 1.65 1.93; N4 -1.23 -1.22 1.76; Mo(s) 1.65 1.63 -0.30; Mo(s) -1.33 -1.32 -0.26; Mo(s) -1.23 1.63 -0.20; Mo(s) 1.62 -1.24 -0.20"}, "run_times": ["a search for a fragment's poses with the learned potential PET-MAD (112 atoms): 677 s on 16 vCPUs (AMD EPYC).", "relaxations with a learned potential, and not DFT (112 atoms): 24 s on one shared H100.", "rev-vdW-DF2 relaxation of a slab, 6 runs (108 to 112 atoms): 56 to 598 s each on 16 vCPUs (AMD EPYC, Intel Xeon).", "rev-vdW-DF2 single point on a slab, with a search for lower electronic states, 3 runs (108 to 112 atoms): 31 to 1,918 s each on 16 vCPUs (AMD EPYC, Intel Xeon).", "r²SCAN+rVV10 single point on a slab, with a search for lower electronic states, 2 runs (108 to 112 atoms): 227 to 255 s each on 16 vCPUs (AMD EPYC).", "optB88-vdW single point on a slab, with a search for lower electronic states, 2 runs (108 to 112 atoms): 73 to 95 s each on 16 vCPUs (AMD EPYC, Intel Xeon).", "RPBE single point on a slab, with a search for lower electronic states, 2 runs (108 to 112 atoms): 56 to 122 s each on 16 vCPUs (AMD EPYC, Intel Xeon).", "rev-vdW-DF2 force constants of an adsorbate by finite differences in the DFT code (112 atoms): 612 s on 16 vCPUs (AMD EPYC)."]}